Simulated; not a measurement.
{"formula": "CrRh4Ir", "space_group": "Cmmm", "property": "Mössbauer parameters", "of": {"nucleus": "193Ir"}, "method": {"name": "r²SCAN", "program": "dft", "known_error": "These runs use the DFT code's usual PAW data, as the ground state did."}, "notes": ["The hyperfine field rests on the calculated magnetic order, leaves out its orbital and dipolar parts, which can be as large, and isn't given as a value. It has hardly been tested at this nucleus, and may be several times off.", "Spin–orbit coupling is left out, which can move the gradients at and beside Ir. In our tests it moved some heavy elements' by next to nothing, and Bi's in Bi₂Se₃ by over half.", "The gradients are those of the magnetic state, whose order, uneven filling of the orbitals or slight distortion can give a site a gradient or an asymmetry that the structure's symmetry forbids.", "The remaining notes are on the crystal's structure and ground state.", "r²SCAN can give a metal moments that are too large, or that the real one lacks, and can choose the wrong order."], "values": {"sites": {"Ir": {"isomer_shift_mm_per_s": 1.09, "quadrupole_splitting_mm_per_s": -0.99, "Vzz_1e21_V_per_m2": -6.31, "asymmetry": 0.34, "Vzz_axis": "along b", "contact_hyperfine_field_T": null}}}, "structure": {"cell": {"a": 3.79, "b": 11.401, "c": 3.789}, "sites": [["Cr", "2a", 0, 0, 0], ["Rh", "4i", 0, 0.3365, 0], ["Rh", "4j", 0, 0.1641, 0.5], ["Ir", "2c", 0.5, 0, 0.5]], "relaxed_in": "r²SCAN", "starting_structure": "a calculated one from the Alexandria database"}, "ground_state": {"method": "r²SCAN", "program": "dft", "energy_above_hull_meV_per_atom": 0, "magnetic_order": "ferromagnetic"}, "notes_on_the_results": {"notes": ["The parameters are for atoms at rest. Velocities are for the γ ray of 73 keV. The splitting has the sign of eQVzz, for the ground level's tabulated quadrupole moment Q of +751 mb (Stone, IAEA, INDC(NDS)-0833, 2021).", "At Ir the calculation gives a contact hyperfine field of −37.2 T, counted as positive along the crystal's net spin moment.", "By Löwdin's projections in the DFT code, Ir's d orbitals hold 7.84 electrons, and dxy + dx²−y² − (dxz + dyz)/2 − dz² is +0.07, with z along the axis of Vzz. These counts move charge from anions to cations, so they compare only between sites with like neighbours, and to about 0.03 electron. A positive imbalance makes Vzz more positive, but uneven p orbitals, which aren't counted, often outweigh it.", "The isomer shift is against Ir metal, from the density at the nucleus by a straight line that is fitted to the measured shifts of 7 sites. So few sites make the known error itself unsure, and five of them are complex ions, which we calculated in salts of our own choice."]}, "run_times": {"this_property": ["r²SCAN single point with electric field gradients (6 atoms, 4,500 k-points, spin-polarised): 57 s on 16 vCPUs (Intel Xeon).", "r²SCAN single point with electric field gradients on a coarser k-mesh as a check (6 atoms, 2,304 k-points, spin-polarised): 3.2 min on 4 vCPUs (Intel Xeon).", "r²SCAN single point (6 atoms, 1,280 k-points, spin-polarised): 32 s on 16 vCPUs (AMD EPYC).", "Together these used 37 vCPU-minutes."]}}